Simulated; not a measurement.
{"formula": "CaPt6CuB2", "space_group": "P6/mmm", "property": "Bader charges", "method": {"name": "r²SCAN, with Bader's analysis of the density", "program": "our DFT code", "known_error": "In our tests on over 100 crystals, our DFT code's and VASP's mean charges of an element differed by 0.01 e in the median, and by about 0.3 e at most, in perchlorates, where our DFT code's match a calculation with all the electrons."}, "notes": ["A Bader charge is not an oxidation state: in a salt it's usually smaller, and in an alloy it also counts how the atoms share the space.", "Our own script averages the atoms' charges, and gives any maximum of the density on a bond between two like atoms of a non-metal or metalloid to those atoms.", "Electrons between the atoms, as in an electride, count as an atom's unless the density has a maximum there.", "The values leave out spin–orbit coupling."], "values": {"mean_charges_e": {"Ca": 1.42, "Pt": -0.44, "Cu": 0.29, "B": 0.46}, "mean_basin_volumes_Å3": {"Ca": 11.6, "Pt": 18.2, "Cu": 13.7, "B": 5.8}}, "structure": {"cell": {"a": 5.501, "c": 5.571}, "sites": [["Ca", "1a", 0, 0, 0], ["Pt", "6i", 0.5, 0, 0.2615], ["Cu", "1b", 0, 0, 0.5], ["B", "2c", "1/3", "2/3", 0]], "relaxed_in": "r²SCAN", "starting_structure": "a calculated one, made by putting other elements into a structure from the Materials Project or the Crystallography Open Database and relaxing it with the learned potential PET-OMat"}, "ground_state": {"method": "r²SCAN", "program": "our DFT code", "energy_above_hull_meV_per_atom": 48, "magnetic_order": "none"}, "run_times": {"this_property": ["Our DFT code, r²SCAN single point with Bader charges (10 atoms, 9×9×9 k-mesh): 25 s on 4 vCPUs (AMD EPYC)."]}}